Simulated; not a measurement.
{"formula": "FrPt2Se3", "space_group": "R-3m", "property": "relaxed structure and formation energy", "method": {"name": "r²SCAN+rVV10", "program": "our DFT code", "known_error": "On compounds with a large volume per atom in our tests, it missed measured formation enthalpies by 0.06 eV per atom and volumes by 1.7% on average."}, "notes": ["A learned potential took the relaxation's first steps, and DFT finished it. No distortion of lower symmetry was looked for, except any that an order of spins or orbitals brings, so the crystal may be unstable against one.", "The values with spin–orbit coupling rest on a further run, with no atom moved. All the others leave it out. In our tests on six compounds, our DFT code and VASP differed by 0.01 eV per atom on average in the coupling's effect on the formation energy.", "The hull is built from a list of measured and predicted phases of these elements, in the same method. Most of those were relaxed by a learned potential and then loosely by DFT, which in a few left the potential's cell as it was.", "A label such as Pt1 counts that element's sites, in the structure's order.", "The formation energy is relative to bcc Fr (a calculated form, as the solid has never been made), fcc Pt and trigonal Se.", "Nearly all the compounds of Fr from which the hull is built are copies of like elements' compounds, so a missing competing phase is likelier than usual.", "Francium has no stable isotope, so this crystal is radioactive.", "The gap in r²SCAN+rVV10 is typically 20 to 30% too narrow, by our tests.", "With spin–orbit coupling a gap in r²SCAN+rVV10 is usually too narrow, so it needn't be nearer the real one than the gap without."], "structure": {"cell": {"a": 7.403, "c": 21.674}, "sites": [["Fr", "6c", 0, 0, 0.1999], ["Pt", "3a", 0, 0, 0], ["Pt", "9e", 0.5, 0, 0], ["Se", "18h", 0.1625, 0.8375, 0.6089]], "relaxed_in": "r²SCAN+rVV10", "before_relaxation": {"source": "a guess, made by putting other elements into another crystal's structure, with its cell estimated from like compounds, by learned potentials and a fit to DFT's volumes", "space_group": "R-3m", "cell": {"a": 7.506, "c": 21.791}, "sites": [["Fr", "6c", 0, 0, 0.2003], ["Pt", "3a", 0, 0, 0], ["Pt", "9e", 0.5, 0, 0], ["Se", "18h", 0.1624, 0.8376, 0.6092]]}}, "values": {"formation_energy_eV_per_atom": -0.736, "energy_above_hull_meV_per_atom": 0, "band_gap_eV": 1.22, "gap_is_direct": true, "least_direct_gap_eV": 1.22, "density_g_per_cm3": 8.23, "volume_Å3_per_atom": 28.57, "magnetic_order": "none", "formation_energy_with_spin_orbit_eV_per_atom": -0.717, "band_gap_with_spin_orbit_eV": 1.02, "least_direct_gap_with_spin_orbit_eV": 1.02, "dimensions_of_bonding": 3, "is_polar": false, "nearest_neighbours_Å": {"Pt–Se": 2.45, "Fr–Pt": 3.6}, "neighbours": {"Fr": "3 Pt at 3.60 Å, 9 Se (3 at 3.78 and 6 at 4.05 Å) and 3 Fr at 4.51 Å [3 more Se at 4.64 Å]", "Pt1": "6 Se at 2.52 Å [PtSe₆ octahedron, angles 82 to 98°]", "Pt2": "4 Se at 2.45 Å and 2 Fr at 3.60 Å [PtSe₄ square, angles 85 to 95°]", "Se": "3 Pt (2 at 2.45 and 1 at 2.52 Å) and 3 Fr (1 at 3.78 and 2 at 4.05 Å)"}, "shortest_distances_of_other_pairs_Å": {"Pt–Pt": 3.7}, "lowest_mixture_of_other_formulas": [{"formula": "Fr2Pt3Se4", "space_group": "Fmmm", "share_of_atoms": 0.75, "formation_energy_eV_per_atom": -0.79, "structure_is_by_analogy": true}, {"formula": "PtSe2", "space_group": "P-3m1", "share_of_atoms": 0.25, "formation_energy_eV_per_atom": -0.443, "structure_is_from": "the Materials Project"}], "energy_above_that_mixture_meV_per_atom": -33}, "notes_on_the_results": {"notes": ["Through its 6 Se, Pt1 shares edges with 6 Pt. Through its 4 Se, Pt2 shares edges with 2 Pt, and corners with 4 Pt (Pt–Se–Pt 98°). That count leaves out Fr.", "Another structure of this formula, one built by analogy with a form of NaPt₂Se₃, in space group P6_3mc, lies 2 meV per atom above the crystal, which counts as a tie, and has nearly the same volume.", "The relaxed crystal is itself among the listed phases, one built by analogy with a form of CsPt₂Se₃.", "No moments survive from a start with parallel spins.", "The band gap is direct, at the zone-boundary point k = (0, 0.5, 1). Here k is in the reciprocal axes of the conventional cell."]}, "run_times": {"relaxation_and_ground_state": ["The learned potential PET-MAD, first guess at the structure, which DFT may not use (12 atoms): 9 s on 4 vCPUs (AMD EPYC).", "Our DFT code, r²SCAN+rVV10 single point, 3 runs (12 atoms): from 57 s (25 k-points) to 1.7 min (25 k-points, spin-polarised) on 4 vCPUs (Intel Xeon), summing to 4.0 min.", "Our DFT code, r²SCAN+rVV10 relaxation (12 atoms, 25 k-points, 6 steps): 3.7 min on 4 vCPUs (Intel Xeon).", "Our DFT code, r²SCAN+rVV10 single point with band energies (12 atoms, 3×3×3 k-mesh, bands at 40 k-points): 17 s on 16 vCPUs (Intel Xeon).", "Our DFT code, r²SCAN+rVV10 single point with band energies (12 atoms, 3×3×3 k-mesh, bands at 16 k-points): 78 s on 4 vCPUs (Intel Xeon).", "Our DFT code, r²SCAN+rVV10+SOC single point with band energies, 2 runs (12 atoms, 25 k-points): 77 s (bands at 9 k-points) and 6.8 min (with a search for the band edges over many further k-points) on 16 vCPUs (Intel Xeon).", "Together these used 2.9 vCPU-hours."]}}